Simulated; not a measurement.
{"formula": "La2Pt4GeP3", "space_group": "P-4m2", "property": "relaxed structure and formation energy", "method": {"name": "r²SCAN", "program": "our DFT code", "known_error": "On compounds other than oxides and halides in our tests, it missed measured formation enthalpies by 0.06 eV per atom and volumes by 1.6% on average. Its competing phases and elements may have used any of our builds. Put on one zero, their energies agreed within 0.13 meV per atom in nine of ten, but about one magnetic run in fifty ended in another state."}, "notes": ["A learned potential took the relaxation's first steps, and DFT finished it. No distortion of lower symmetry was looked for, except any that an order of spins or orbitals brings, so the crystal may be unstable against one.", "The values with spin–orbit coupling rest on a further run, with no atom moved. All the others leave it out. In our tests on six compounds, our DFT code and VASP differed by 0.01 eV per atom on average in the coupling's effect on the formation energy.", "The hull is built from a list of measured and predicted phases of these elements, in the same method. Most of those were relaxed by a learned potential and then loosely by DFT, which in a few left the potential's cell as it was.", "In our tests the cohesive energies of 22 transition metals missed by 0.4 eV per atom on average, and a compound carries its elements' errors in proportion.", "The states at the Fermi level are averaged over about 0.1 eV.", "A label such as Pt1 counts that element's sites, in the structure's order.", "Our list of phases has no other structure of this formula, so none was compared."], "values": {"formation_energy_eV_per_atom": -1.092, "energy_above_hull_meV_per_atom": 93, "cohesive_energy_eV_per_atom": 5.55, "band_gap_eV": 0.0, "states_at_fermi_level_per_eV_per_atom": 0.35, "unenhanced_sommerfeld_coefficient_mJ_per_K2_per_mol_of_atoms": 0.82, "density_g_per_cm3": 11.08, "volume_Å3_per_atom": 18.34, "magnetic_order": "none", "formation_energy_with_spin_orbit_eV_per_atom": -1.076, "band_gap_with_spin_orbit_eV": 0.0, "states_at_fermi_level_with_spin_orbit_per_eV_per_atom": 0.35, "dimensions_of_bonding": 3, "is_polar": false, "nearest_neighbours_Å": {"Pt–P": 2.4, "Pt–Ge": 2.48, "La–Pt": 3.25}, "neighbours": {"La": "8 Pt (4 at 3.25 and 4 at 3.31 Å), 6 P (4 at 3.27 and 2 at 3.28 Å) and 2 Ge at 3.28 Å [LaP₆ trigonal prism; 1 more P at 3.70 Å]", "Pt1 and Pt2": "4 P at 2.51 Å, 4 Pt at 3.06 Å and 4 La at 3.25 Å [PtP₄ tetrahedron, angles 105 to 119°]", "Pt3": "3 P (1 at 2.40 and 2 at 2.48 Å), 2 Ge at 2.48 Å and 4 La at 3.31 Å", "Ge": "4 Pt at 2.48 Å and 4 La at 3.28 Å", "P1": "4 Pt at 2.48 Å and 4 La at 3.28 Å", "P2": "5 Pt (1 at 2.40 and 4 at 2.51 Å) and 4 La at 3.27 Å"}, "lowest_mixture_of_other_formulas": [{"formula": "La2Pt4P3", "space_group": "I-4m2", "share_of_atoms": 0.45, "formation_energy_eV_per_atom": -1.27, "structure_is_by_analogy": true}, {"formula": "LaPt2Ge2", "space_group": "P2_1/c", "share_of_atoms": 0.25, "formation_energy_eV_per_atom": -1.045, "structure_is_from": "the Materials Project"}, {"formula": "PtP2", "space_group": "Pa-3", "share_of_atoms": 0.15, "formation_energy_eV_per_atom": -0.794, "structure_is_from": "the Materials Project"}, {"formula": "LaPtP", "space_group": "P6_3/mmc", "share_of_atoms": 0.15, "formation_energy_eV_per_atom": -1.553, "structure_is_from": "the Materials Project"}], "energy_above_that_mixture_meV_per_atom": 93}, "structure": {"cell": {"a": 4.332, "c": 9.774}, "sites": [["La", "2g", 0, 0.5, 0.2485], ["Pt", "1a", 0, 0, 0], ["Pt", "1b", 0.5, 0.5, 0], ["Pt", "2g", 0, 0.5, 0.6241], ["Ge", "1c", 0.5, 0.5, 0.5], ["P", "1d", 0, 0, 0.5], ["P", "2g", 0, 0.5, 0.8695]], "relaxed_in": "r²SCAN", "before_relaxation": {"source": "a calculated one from the Alexandria database", "space_group": "P-4m2", "cell": {"a": 4.335, "c": 9.878}, "sites": [["La", "2g", 0, 0.5, 0.2484], ["Pt", "1a", 0, 0, 0], ["Pt", "1b", 0.5, 0.5, 0], ["Pt", "2g", 0, 0.5, 0.626], ["Ge", "1c", 0.5, 0.5, 0.5], ["P", "1d", 0, 0, 0.5], ["P", "2g", 0, 0.5, 0.8686]]}}, "notes_on_the_results": {"notes": ["Through its 6 P, La shares faces with 2 La, edges with 2 La and 9 Pt, and corners with 8 La (La–P–La 124 to 139°) and 10 Pt. Through their 4 P, Pt1 and Pt2 each share edges with 4 La and 4 Pt, and corners with 8 La and 8 Pt (Pt–P–Pt 119 to 120°). Through its 3 P, Pt3 shares edges with 5 La, and corners with 2 La and 10 Pt (Pt–P–Pt 104 to 122°). That count leaves out Ge.", "The formation energy is relative to double hcp La, fcc Pt, diamond Ge and black P (measured enthalpies usually start from red P or else from white P, which lies higher).", "No lower state came from starting with parallel or opposed spins."]}, "run_times": {"relaxation_and_ground_state": ["The learned potential PET-MAD, first guess at the structure, which DFT may not use (10 atoms): 15 s on 4 vCPUs (AMD EPYC).", "Our DFT code, r²SCAN single point, 9 runs (10 atoms): from 9 s (196 k-points, light settings) to 20 s (486 k-points) on 4 vCPUs (AMD EPYC), summing to 2.1 min.", "Our DFT code, r²SCAN single point, 3 runs (20 atoms, spin-polarised, light settings): from 15 s (96 k-points) to 26 s (128 k-points) on 16 vCPUs, summing to 64 s.", "Our DFT code, r²SCAN relaxation (10 atoms, 196 k-points, 5 steps): 24 s on 4 vCPUs (AMD EPYC).", "Our DFT code, r²SCAN single point with band energies (10 atoms, 256 k-points, bands at 126 k-points): 15 s on 16 vCPUs (AMD EPYC).", "Our DFT code, r²SCAN single point with density of states (10 atoms, 147 k-points, 1,176-point k-mesh for the density of states): 36 s on 4 vCPUs (AMD EPYC).", "Our DFT code, r²SCAN+SOC single point with density of states (10 atoms, 147 k-points, 1,176-point k-mesh for the density of states): 25 s on 16 vCPUs (AMD EPYC).", "Together these used 41 vCPU-minutes."]}}